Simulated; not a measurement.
{"formula": "CdAl2I8", "space_group": "C2/m", "property": "relaxed structure and formation energy", "method": {"name": "r²SCAN+rVV10", "program": "our DFT code", "known_error": "On crystals of molecules or chains in our tests, it missed measured formation enthalpies by 0.07 eV per atom and volumes by 3% on average. Its competing phases and elements may have used any of our builds. Put on one zero, their energies agreed within 0.13 meV per atom in nine of ten, but about one magnetic run in fifty ended in another state."}, "notes": ["A learned potential took the relaxation's first steps, and DFT finished it. No distortion of lower symmetry was looked for, except any that an order of spins or orbitals brings, so the crystal may be unstable against one.", "The values with spin–orbit coupling rest on a further run, with no atom moved. All the others leave it out. In our tests on six compounds, our DFT code and VASP differed by 0.01 eV per atom on average in the coupling's effect on the formation energy.", "The hull is built from a list of measured and predicted phases of these elements, in the same method. Most of those were relaxed by a learned potential and then loosely by DFT, which in a few left the potential's cell as it was.", "A label such as I1 counts that element's sites, in the structure's order.", "The formation energy is relative to hcp Cd, fcc Al and solid I₂.", "The gap of a halide in r²SCAN+rVV10 is typically 25 to 35% too narrow, by our tests.", "With spin–orbit coupling a gap in r²SCAN+rVV10 is usually too narrow, so it needn't be nearer the real one than the gap without."], "caution": "Some of these results are doubtful; see the notes after them.", "structure": {"cell": {"a": 14.67, "b": 8.687, "c": 6.908, "beta": 92.29}, "sites": [["Cd", "2a", 0, 0, 0], ["Al", "4i", 0.1755, 0, 0.6221], ["I", "4i", 0.1763, 0, 0.2522], ["I", "4i", 0.3388, 0, 0.7421], ["I", "8j", 0.0866, 0.2327, 0.7514]], "relaxed_in": "r²SCAN+rVV10", "before_relaxation": {"source": "a calculated one from the Open Quantum Materials Database", "space_group": "C2/m", "cell": {"a": 13.599, "b": 11.382, "c": 7.037, "beta": 95.77}, "sites": [["Cd", "2a", 0, 0, 0], ["Al", "4i", 0.1971, 0, 0.6539], ["I", "4i", 0.1943, 0, 0.2875], ["I", "4i", 0.3754, 0, 0.788], ["I", "8j", 0.1004, 0.1786, 0.7728]]}}, "values": {"formation_energy_eV_per_atom": -0.731, "energy_above_hull_meV_per_atom": 8, "cohesive_energy_eV_per_atom": 2.59, "band_gap_eV": 2.69, "gap_is_direct": false, "least_direct_gap_eV": 2.75, "density_g_per_cm3": 4.46, "volume_Å3_per_atom": 39.98, "magnetic_order": "none", "formation_energy_with_spin_orbit_eV_per_atom": -0.715, "band_gap_with_spin_orbit_eV": 2.5, "least_direct_gap_with_spin_orbit_eV": 2.57, "dimensions_of_bonding": 1, "is_polar": false, "nearest_neighbours_Å": {"Al–I": 2.5, "Cd–I": 2.97}, "neighbours": {"Cd": "6 I (4 at 2.97 and 2 at 3.06 Å) [CdI₆ octahedron, angles 86 to 94°]", "Al": "4 I (1 at 2.50, 1 at 2.56 and 2 at 2.58 Å) [AlI₄ tetrahedron, angles 103 to 112°]", "I1": "1 Al at 2.56 Å and 1 Cd at 3.06 Å (Al–I–Cd 122°)", "I2": "1 Al at 2.50 Å", "I3": "1 Al at 2.58 Å and 1 Cd at 2.97 Å (Al–I–Cd 84°)"}, "shortest_distances_of_other_pairs_Å": {"Cd–Al": 3.74}, "lowest_mixture_of_other_formulas": [{"formula": "AlI3", "space_group": "P2_1/c", "share_of_atoms": 0.727, "formation_energy_eV_per_atom": -0.735, "structure_is_from": "the Materials Project"}, {"formula": "CdI2", "space_group": "P6_3mc", "share_of_atoms": 0.273, "formation_energy_eV_per_atom": -0.71, "structure_is_from": "the Materials Project"}], "energy_above_that_mixture_meV_per_atom": -3}, "notes_on_the_results": {"notes": ["The crystal's relaxation moved far from the starting structure.", "Through its 6 I, Cd shares edges with 2 Al, and corners with 2 Al. Through its 4 I, Al shares an edge with 1 Cd, and a corner with 1 Cd.", "The strongest bonds, judged by their lengths, form chains, and the shortest contact between those is I–I at 4.18 Å.", "The crystal lies 8 meV per atom above another structure of this formula, one built by analogy with a form of CdAl₂Cl₈, in space group Pc. That structure has a formation energy of −0.739 eV per atom and 39.4 Å³ per atom, and is listed with 22 atoms in its primitive cell. On its own mesh of k-points, that structure's gap is 2.7 eV in r²SCAN+rVV10.", "No moments survive from a start with parallel spins.", "The band gap is indirect, from Γ to a point near k = (0.05, 0, 0.42). The least direct gap lies at a point near k = (0.11, 0, 0.34). Here k is in the reciprocal axes of the conventional cell."]}, "run_times": {"relaxation_and_ground_state": ["The learned potential PET-MAD, first guess at the structure, which DFT may not use (11 atoms): 14 s on 4 vCPUs (AMD EPYC).", "Our DFT code, r²SCAN+rVV10 single point, 2 runs (11 atoms): 7 s (18 k-points) and 18 s (24 k-points, spin-polarised) on 4 vCPUs.", "Our DFT code, r²SCAN+rVV10 relaxation, 3 runs (11 atoms): from 7 s (24 k-points, 2 steps) to 13 s (24 k-points, 9 steps) on 16 vCPUs, summing to 28 s.", "Our DFT code, r²SCAN+rVV10 single point with band energies, 2 runs (11 atoms, 24 k-points): 8 s (bands at 66 k-points) and 14 s (bands at 30 k-points) on 16 vCPUs.", "Our DFT code, r²SCAN+rVV10 single point with band energies, 2 runs (11 atoms, 24 k-points): 13 s (bands at 11 k-points) and 17 s (bands at 15 k-points) on 4 vCPUs (AMD EPYC).", "Our DFT code, r²SCAN+rVV10+SOC single point with band energies, 2 runs (11 atoms, 18 k-points): 10 s (bands at 12 k-points) and 11 s (with a search for the band edges over many further k-points) on 16 vCPUs (AMD EPYC).", "Together these used 24 vCPU-minutes."]}}